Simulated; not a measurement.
{"formula": "CsLaMnCl6", "space_group": "P312", "property": "effective masses", "method": {"name": "r²SCAN+U+rVV10 without spin–orbit coupling or phonons, as the bare bands' conductivity masses, averaged over each edge's carriers at 300 K", "program": "The DFT code and BoltzTraP2 26.3.1"}, "notes": ["A carrier's mass is the harmonic mean over directions.", "The distance to the next band is the least at one k-point, among the states within 0.1 eV of the edge.", "A density-of-states mass is that of one band with both spins which would hold as many carriers.", "The moments are held in their order, which a real crystal may have lost at 300 K. Another order, even of nearly the same energy, can halve or double a heavy mass.", "Values are capped at 50 mₑ. A heavier mass is only rough, and the interpolation's noise can make it far too light.", "These masses can depend strongly on the U, and with the same U two codes differed by a quarter in one of our tests. Real carriers in such a crystal may hop as small polarons, which are left out.", "Coordinates of k are in the reciprocal axes of the conventional cell.", "The remaining notes are on the crystal's structure and ground state.", "In our tests on five chlorides and bromides, the gap in r²SCAN with a U was up to 1.5 eV too narrow.", "r²SCAN+U+rVV10 can choose the wrong magnetic order, or give one to a crystal that really has none."], "caution": "Some of these results are doubtful; see the notes after them.", "structure": {"cell": {"a": 6.977, "c": 7.488}, "sites": [["Cs", "1a", 0, 0, 0], ["La", "1d", "1/3", "2/3", 0.5], ["Mn", "1f", "2/3", "1/3", 0.5], ["Cl", "6l", 0.3867, 0.0259, 0.2976]], "relaxed_in": "r²SCAN+U+rVV10 (U = 1.7 eV on Mn)", "starting_structure": "a calculated one from the Alexandria database"}, "values": {"electron_mass_mₑ": "over 50", "electron_masses_by_direction_mₑ": {"in the ab plane": "over 50", "along c": "over 50"}, "electron_density_of_states_mass_mₑ": 32, "effective_density_of_conduction_states_at_300_K_per_cm3": 4.6e+21, "conduction_bottom_at": "L", "distance_to_the_next_conduction_band_of_its_spin_eV": 0.0, "distance_to_the_conduction_bottom_of_the_other_spin_eV": 0.02, "hole_mass_mₑ": 17, "hole_masses_by_direction_mₑ": {"in the ab plane": 19, "along c": 15}, "hole_density_of_states_mass_mₑ": 10, "effective_density_of_valence_states_at_300_K_per_cm3": 8.5e+20, "valence_top_at": "near k = (0, 0, 0.14)", "distance_to_the_next_valence_band_of_its_spin_eV": 0.0, "distance_to_the_valence_top_of_the_other_spin_eV": 1.0}, "ground_state": {"method": "r²SCAN+U+rVV10", "program": "dft", "energy_above_hull_meV_per_atom": 102, "magnetic_order": "ferromagnetic", "kind_of_order_is_decided_in_this_method": false}, "notes_on_the_results": {"notes": ["Electrons, whose edge lies at L: 250 mₑ in the ab plane and 280 along c, with a harmonic mean of 260. Their density-of-states mass, that of one band with both spins which would hold as many carriers as all their valleys do, is 32.1 mₑ. At the edge's own wavevector, the next band of its spin lies 0.04 eV higher. Among the states within 0.1 eV of the edge, that vertical distance falls to zero. The other spin's edge lies about 0.02 eV higher.", "HSE06 puts the conduction bottom at Γ, so the electrons' masses may differ from these.", "The remaining notes are on the crystal's structure and ground state.", "The magnetic order is undecided, since the lowest states are too close to rank with confidence."], "on_the_method": {"known_error": "We have no test on magnets or on bands as narrow as its electrons' and holes', whose masses depend strongly on the functional and the U, and whose real carriers often hop as small polarons."}}, "run_times": {"this_property": ["r²SCAN+U+rVV10 single point with band energies, 5 runs (9 atoms, 192 k-points, spin-polarised): from 15 s (bands at 1 k-point) to 85 s (bands at 320 k-points) on 16 vCPUs (Intel Xeon), summing to 3.5 min.", "BoltzTraP2, band interpolation and Boltzmann transport (9 atoms, 19 bands, 102 irreducible k-points): 6 s on 4 vCPUs (AMD EPYC).", "Together these used 56 vCPU-minutes."]}}